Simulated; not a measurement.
{"formula": "RbK2CeF8", "space_group": "I-4m2", "property": "relaxed structure and formation energy", "method": {"name": "r²SCAN", "program": "dft", "known_error": "On oxides and halides in our tests, it missed measured formation enthalpies by 0.07 eV per atom and volumes by 1% on average. Its competing phases and elements may have used any of our builds. Put on one zero, their energies agreed within 0.13 meV per atom in nine of ten, but about one magnetic run in fifty ended in another state."}, "notes": ["A learned potential took the relaxation's first steps, and DFT finished it. No distortion of lower symmetry was looked for, except any that an order of spins or orbitals brings, so the crystal may be unstable against one.", "The hull is built from a list of measured and predicted phases of these elements, in the same method. Most of those were relaxed by a learned potential and then loosely by DFT, which in a few left the potential's cell as it was.", "The states at the Fermi level are averaged over about 0.1 eV.", "A label such as K1 counts that element's sites, in the structure's order.", "The formation energy is relative to bcc Rb, bcc K, fcc Ce and F₂ molecules.", "Our list of phases has no other structure of this formula, so none was compared.", "r²SCAN leaves the 4f electron of trivalent Ce at the Fermi level, which can make an insulator a metal. A partly filled 4f shell has several states in r²SCAN, and a calculation can end in one that is up to 0.1 eV per atom above the lowest.", "Without a U, r²SCAN can turn an insulating oxide or halide with moments into a metal.", "r²SCAN can give a metal moments that are too large, or that the real one lacks, and can choose the wrong order."], "caution": "Some of these results are doubtful; see the notes after them.", "values": {"formation_energy_eV_per_atom": -3.182, "energy_above_hull_meV_per_atom": 63, "cohesive_energy_eV_per_atom": 4.3, "band_gap_eV": 0.0, "states_at_fermi_level_per_eV_per_atom": 0.6, "unenhanced_sommerfeld_coefficient_mJ_per_K2_per_mol_of_atoms": 1.41, "density_g_per_cm3": 3.44, "volume_Å3_per_atom": 18.32, "magnetic_order": "ferromagnetic", "kind_of_order_is_decided_in_this_method": false, "net_moment_μB_per_formula_unit": 1.0, "dimensions_of_bonding": 3, "is_polar": false, "nearest_neighbours_Å": {"Ce–F": 2.27, "K–F": 2.72, "Rb–F": 2.79}, "neighbours": {"Rb": "8 F at 2.79 Å [distorted RbF₈ cube]", "K1": "8 F at 2.73 Å [distorted KF₈ cube]", "K2": "8 F at 2.72 Å [distorted KF₈ cube]", "Ce": "8 F at 2.27 Å [CeF₈ cube]", "F": "1 Ce at 2.27 Å, 2 K at 2.72 and 2.73 Å and 1 Rb at 2.79 Å"}, "lowest_mixture_of_other_formulas": [{"formula": "K2CeF6", "space_group": "P-62m", "share_of_atoms": 0.75, "formation_energy_eV_per_atom": -3.648, "structure_is_from": "the Materials Project"}, {"formula": "RbF2", "space_group": "I4/mmm", "share_of_atoms": 0.25, "formation_energy_eV_per_atom": -2.038, "structure_is_from": "Alexandria"}], "energy_above_that_mixture_meV_per_atom": 63}, "structure": {"cell": {"a": 5.959, "c": 12.38}, "sites": [["Rb", "2a", 0, 0, 0], ["K", "2b", 0, 0, 0.5], ["K", "2c", 0, 0.5, 0.25], ["Ce", "2d", 0, 0.5, 0.75], ["F", "16j", 0.214, 0.2772, 0.6426]], "relaxed_in": "r²SCAN", "before_relaxation": {"source": "a calculated one from the Alexandria database", "space_group": "I-4m2", "cell": {"a": 6.088, "c": 12.401}, "sites": [["Rb", "2a", 0, 0, 0], ["K", "2b", 0, 0, 0.5], ["K", "2c", 0, 0.5, 0.25], ["Ce", "2d", 0, 0.5, 0.75], ["F", "16j", 0.2126, 0.2792, 0.643]]}}, "notes_on_the_results": {"notes": ["The magnetic order is undecided, since a rougher run with opposed spins, which are slight within the atomic spheres, ended near or below parallel spins and wasn't followed up.", "Its Fermi level lies about 0.2 eV below a gap of about 2.9 eV, with 1 hole between them for every 12 atoms."]}, "run_times": {"relaxation_and_ground_state": ["The learned potential PET-MAD, first guess at the structure, which DFT may not use (12 atoms): 9 s on 4 vCPUs (Intel Xeon).", "r²SCAN single point, 10 runs (12 atoms): from 18 s (147 k-points, light settings) to 68 s (147 k-points, spin-polarised, light settings) on 4 vCPUs (Intel Xeon), summing to 6.7 min.", "r²SCAN single point, 3 runs (spin-polarised): from 19 s (12 atoms, 147 k-points, light settings) to 22 s (12 atoms, 392 k-points) on 16 vCPUs (Intel Xeon), summing to 61 s.", "r²SCAN relaxation, 3 runs (12 atoms): from 15 s (200 k-points, 5 steps) to 20 s (392 k-points, 5 steps) on 16 vCPUs (Intel Xeon), summing to 53 s.", "r²SCAN single point with band energies, 2 runs (12 atoms, 392 k-points, spin-polarised): 23 s (bands at 32 k-points) and 63 s (bands at 112 k-points) on 16 vCPUs (Intel Xeon).", "Together these used 81 vCPU-minutes."]}}